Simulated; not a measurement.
{"formula": "NiRhCu6", "space_group": "Amm2", "property": "optical response and colour of a metal", "method": {"name": "r²SCAN", "program": "dft", "known_error": "In our tests on 21 metals, its reflectance near 633 nm missed the measured one by 4 percentage points in the median, but by 19 to 28 in copper, TiN and AuAl₂, and in an earlier test by 38 in VN."}, "notes": ["The spectrum is that of independent particles, without local fields or spin–orbit coupling. The free electrons' damping isn't calculated, but taken as 0.1 eV. The transitions between bands are smeared by 0.1 eV, and their lifetimes, which would smooth peaks and dips, are left out.", "A reflectance is a flat surface's at normal incidence, and the colour is that of its mirror reflection in daylight. They and ε are means over polarisations. The film is free-standing and has that mean ε, and the sunlight is AM1.5G. The sphere is far smaller than the wavelength, and a value for a range is a mean over photon energy.", "r²SCAN puts the filled d bands of Cu too high, so any transitions from them begin too low, in a true metal by some tenths of an eV.", "The lowest plasmon is taken as the first energy at which ε₁ rises through zero with an ε₂ under 2, or under 5 if that zero is sharp."], "structure": {"cell": {"a": 4.172, "b": 5.132, "c": 8.737}, "sites": [["Ni", "2a", 0, 0, 0], ["Rh", "2b", 0.5, 0, 0.1622], ["Cu", "2a", 0, 0, 0.4961], ["Cu", "2b", 0.5, 0, 0.665], ["Cu", "4d", 0, 0.2461, 0.7493], ["Cu", "4e", 0.5, 0.2486, 0.9139]], "relaxed_in": "r²SCAN", "starting_structure": "a calculated one from the Alexandria database"}, "values": {"unscreened_plasma_energy_of_free_electrons_eV": 4.07, "least_unscreened_plasma_energy_over_polarisations_eV": 3.21, "polarisation_of_plasmon_and_onset": "along c", "lowest_plasmon_eV": null, "interband_onset_eV": null, "reflectance_percent": {"450 nm": 62, "550 nm": 65, "633 nm": 68, "650 nm": 69}, "permittivity_at_633_nm": {"ε1": -13, "ε2": 21}, "interband_ε2": {"0.5 eV": 84, "0.75 eV": 56, "1 eV": 54, "1.25 eV": 48, "1.5 eV": 38, "2 eV": 20, "3 eV": 10, "5 eV": 4.9}, "plasmonic_quality_−ε1/ε2_at_633_nm": 0.59, "colour_CIELAB": {"L*": 85, "a*": 0, "b*": 3, "C*": 3}, "sunlight_absorbed_by_an_opaque_piece_percent": 32, "daylight_through_a_10_nm_film_percent": 22, "width_of_hyperbolic_range_eV": 0.0, "absorption_of_a_small_sphere_in_water_um2_per_um3": {"400 to 700 nm": 16, "700 to 1350 nm": 3.3}, "mean_interband_ε2_from_800_to_2500_nm": 53}, "ground_state": {"method": "r²SCAN", "program": "dft", "energy_above_hull_meV_per_atom": 35, "magnetic_order": "none"}, "notes_on_the_results": {"notes": ["The free electrons' plasma energy is 4.07 eV (3.2 along a, 4.2 along b and 4.6 along c). The plasmon is given for light polarised along c, where the crystal conducts best. That polarisation's ε₁ first rises through zero at 5.13 eV, but with an ε₂ of 5.2 that is too damped to count as a plasmon. That polarisation has no plasmon up to 24 eV.", "Up to 8 eV, the mean ε₂ of the transitions between bands has a local peak of 7.8 at 5.4 eV. For light polarised along c, the ε₂ of the transitions between bands is already over 1 at 0.3 eV, the lowest energy that is looked at, so no onset is given.", "Between 0.5 and 5 eV, a small sphere of it in water absorbs with its most prominent peak at 4.73 eV, where its cross-section for each volume is 85 μm² per μm³ and ε is −1.8 + 5.4i for the polarisation that absorbs most. The sphere's plasmon needs ε₁ near −3.5 and a small ε₂.", "From 4.95 eV to 5.45 eV, ε₁ is negative for one polarisation and positive for another, and that is the widest of several such stretches. But to count as hyperbolic it has to be larger in size than ε₂ in both, and no such range is 0.05 eV wide. Within that stretch it comes nearest at 5.36 eV, where ε is 1.6 + 8.0i along a, −1.3 + 6.8i along b and −0.13 + 8.1i along c."]}, "run_times": {"this_property": ["r²SCAN single point with independent-particle optics (8 atoms, 672 k-points, 336-point k-mesh for the optics, 117 bands, k·p interpolation between the k-points): 85 s on 4 vCPUs (AMD EPYC)."]}}